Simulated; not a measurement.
{"formula": "Ti4V2In5", "space_group": "P2/m", "property": "altermagnetism and spin splitting", "method": {"name": "r²SCAN", "program": "dft", "known_error": "Its classing of a given order agreed with a second analysis for all 137 antiferromagnets in our tests, so it is as sure as the calculated order and structure."}, "caution": "The crystal's structure or ground state is in some doubt; see the notes after the results.", "values": {"is_altermagnet": false, "largest_spin_moment_within_a_sphere_μB": 0.44}, "structure": {"cell": {"a": 7.541, "b": 3.114, "c": 8.911, "beta": 97.82}, "sites": [["Ti", "2m", 0.2622, 0, 0.5753], ["Ti", "2m", 0.3137, 0, 0.1649], ["V", "2n", 0.44, 0.5, 0.3936], ["In", "1b", 0, 0.5, 0], ["In", "2n", 0.0502, 0.5, 0.3323], ["In", "2n", 0.3499, 0.5, 0.8648]], "relaxed_in": "r²SCAN", "starting_structure": "a calculated one from the Alexandria database"}, "ground_state": {"method": "r²SCAN", "program": "dft", "energy_above_hull_meV_per_atom": 71, "magnetic_order": "antiferromagnetic", "kind_of_order_is_decided_in_this_method": false}, "notes_on_the_results": {"notes": ["In the calculated order, spins are opposed in all of the Ti1–Ti1 pairs at 3.11 Å and in all of the Ti2–Ti2 pairs at 3.11 Å. An element's sites are numbered as they come in the structure. The real crystal's pattern can be another.", "It isn't an altermagnet, since a translation takes one spin's atoms to the other's, which makes the two spins' bands the same at every k-point. None of the orders that were searched is one.", "The remaining notes are on the crystal's structure and ground state.", "The magnetic order is undecided, since the lowest states are too close to rank with confidence. Only some starts reach its moments, and DFT often gives such a metal moments that the real one lacks, so this one's may not be real."]}}